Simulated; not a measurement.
{"formula": "Rb2Ag2USe4", "space_group": "C2/m", "property": "Bader charges", "method": {"name": "r²SCAN+rVV10, with Bader's analysis of the density", "program": "our DFT code", "known_error": "In our tests on over 100 crystals, our DFT code's and VASP's mean charges of an element differed by 0.01 e in the median, and by about 0.3 e at most, in perchlorates, where our DFT code's match a calculation with all the electrons."}, "notes": ["Sites are numbered by element in the order of the structure's list, and are given only where an element's atoms differ by 0.05 e or more.", "A Bader charge is not an oxidation state: in a salt it's usually smaller, and in an alloy it also counts how the atoms share the space.", "Our own script averages the atoms' charges, and gives any maximum of the density on a bond between two like atoms of a non-metal or metalloid to those atoms.", "The values leave out spin–orbit coupling.", "The remaining notes are on the crystal's structure and ground state.", "A partly filled 5f shell has several states in r²SCAN, and a calculation can end in one that is up to 0.1 eV per atom above the lowest, with another gap and another ranking of the magnetic orders.", "The ground state's moments on uranium are the spins alone, without the orbital moments that spin–orbit coupling brings. The real moments on uranium, and their order, may be quite different, or they may vanish.", "r²SCAN puts the filled 5f levels of uranium too high and the empty ones too low, so the real gap may be much wider than r²SCAN's.", "r²SCAN+rVV10 can choose the wrong magnetic order, or give one to a crystal that really has none."], "structure": {"cell": {"a": 15.422, "b": 4.264, "c": 8.097, "beta": 109.81}, "sites": [["Rb", "4i", 0.1341, 0, 0.5705], ["Ag", "4i", 0.3177, 0, 0.0165], ["U", "2a", 0, 0, 0], ["Se", "4i", 0.1923, 0, 0.1928], ["Se", "4i", 0.4889, 0, 0.2348]], "relaxed_in": "r²SCAN+rVV10", "starting_structure": "a calculated one from the Alexandria database"}, "values": {"mean_charges_e": {"Rb": 0.8, "Ag": 0.21, "U": 1.96, "Se": -1.0}, "charges_of_unlike_sites_e": {"Se1": -0.91, "Se2": -1.08}, "mean_basin_volumes_Å3": {"Rb": 27.7, "Ag": 20.2, "U": 20.8, "Se": 33.5}}, "ground_state": {"method": "r²SCAN+rVV10", "program": "our DFT code", "energy_above_hull_meV_per_atom": 0, "magnetic_order": "antiferromagnetic"}, "run_times": {"this_property": ["Our DFT code, r²SCAN+rVV10 single point with Bader charges (18 atoms, 80 k-points, spin-polarised): 5.8 min on 16 vCPUs (Intel Xeon)."]}}